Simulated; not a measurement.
{"formula": "C9H8Br2O3", "space_group": "P2_1", "property": "band gap under pressure", "method": {"name": "r²SCAN+rVV10, from cells of slightly less and more volume with the shape and atoms relaxed, at 0 K", "program": "dft", "known_error": "In our tests of r²SCAN on nine mostly stiff crystals without moments, the gap's dE/d ln V was on average 1.0 eV from the measured one and its dE/dP 7 meV per GPa, though a soft crystal's error per GPa can be many times that."}, "notes": ["Its molecules, chains or layers are only weakly bound to one another, so the modulus, and any slope per GPa, is rough.", "The remaining notes are on the crystal's structure and ground state.", "In a crystal of molecules, the gap in r²SCAN+rVV10 was typically 35 to 45% narrower than by G₀W₀ in our tests."], "structure": {"cell": {"a": 6.881, "b": 8.096, "c": 8.583, "beta": 98.11}, "sites": [["C", "2a", 0.0018, 0, 0.3817], ["C", "2a", 0.1645, 0.0937, 0.3262], ["C", "2a", 0.1846, 0.255, 0.305], ["C", "2a", 0.2697, 0.0949, 0.9897], ["C", "2a", 0.2842, 0.9677, 0.0923], ["C", "2a", 0.2977, 0.267, 0.0472], ["C", "2a", 0.3399, 0.0069, 0.2682], ["C", "2a", 0.3644, 0.2799, 0.2248], ["C", "2a", 0.4287, 0.8673, 0.3703], ["H", "2a", 0.0719, 0.4261, 0.7167], ["H", "2a", 0.061, 0.9098, 0.4716], ["H", "2a", 0.0853, 0.3529, 0.3255], ["H", "2a", 0.2513, 0.6155, 0.6302], ["H", "2a", 0.3251, 0.7659, 0.3739], ["H", "2a", 0.4485, 0.3929, 0.2513], ["H", "2a", 0.4397, 0.3208, 0.6723], ["H", "2a", 0.4686, 0.9154, 0.4891], ["O", "2a", 0.1329, 0.6043, 0.555], ["O", "2a", 0.2613, 0.3876, 0.9639], ["O", "2a", 0.4815, 0.1388, 0.2727], ["Br", "2a", 0.1981, 0.0732, 0.7706], ["Br", "2a", 0.2397, 0.7478, 0.0316]], "relaxed_in": "r²SCAN+rVV10", "starting_structure": "a measured one from the Crystallography Open Database"}, "values": {"gap_slope_with_pressure_meV_per_GPa": -94.5, "gap_slope_with_log_volume_eV": 1.5, "least_direct_gap_slope_with_log_volume_eV": 1.24, "hydrostatic_bulk_modulus_GPa": 15.9}, "ground_state": {"method": "r²SCAN+rVV10", "program": "dft", "energy_above_hull_meV_per_atom": 345, "band_gap_eV": 2.32, "magnetic_order": "none"}, "notes_on_the_results": {"notes": ["With 2% less and more volume (steps of 0.02 in ln V), and the shape and atoms relaxed, the pressure changes by +0.35 and −0.29 GPa, which is a bulk modulus of 15.9 GPa. Each 1% of volume changes a by 0.35%, b by 0.31% and c by 0.36%, and the angles too.", "The r²SCAN+rVV10 gap changes by −31 meV when squeezed and by +29 meV when stretched, so dE/d ln V is 1.50 eV and dE/dP is −94.5 meV per GPa.", "The least direct gap changes by −25 meV when squeezed and by +25 meV when stretched, so its dE/d ln V is 1.24 eV and its dE/dP is −78.5 meV per GPa."]}, "run_times": {"this_property": ["r²SCAN+rVV10 relaxation in a fixed cell, 9 runs (44 atoms, 90 k-points): from 22 s (1 step) to 2.4 min (10 steps) on 16 vCPUs, summing to 9.5 min.", "r²SCAN+rVV10 single point with band energies, 3 runs (44 atoms, 24 k-points, bands at 33 k-points): 13 to 27 s each on 16 vCPUs, summing to 55 s.", "Together these used 2.8 vCPU-hours."]}}